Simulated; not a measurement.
{"formula": "Ta2NiAs", "space_group": "Amm2", "property": "plasma frequency and Fermi velocity", "method": {"name": "r²SCAN", "program": "The DFT code and BoltzTraP2 26.3.1", "known_error": "In our tests on 28 metals, its plasma frequencies missed the measured ones by 13% in the median and were mostly too high, most of all in the magnets Fe and FeSn, at 1.7 and 2.6 times the measured."}, "notes": ["BoltzTraP2 interpolated the bands from 552 irreducible k-points. The sums over the Fermi surface are at 300 K, without spin–orbit coupling. The plasma frequency is Drude's, unscreened. All electrons are taken to have one mean free path λ, which isn't calculated. Correlations that make electrons heavier are left out."], "values": {"plasma_frequency_eV": 3.68, "rms_fermi_velocity_1e5_m_per_s": 4.27, "resistivity_times_mean_free_path_1e-16_ohm_m2": 16.2, "lowest_plasma_frequency_eV": 3.47, "highest_plasma_frequency_eV": 3.8, "resistivity_times_mean_free_path_along_best_axis_1e-16_ohm_m2": 15.6, "resistivity_times_mean_free_path_along_worst_axis_1e-16_ohm_m2": 16.9}, "structure": {"cell": {"a": 3.606, "b": 3.431, "c": 9.812}, "sites": [["Ta", "2a", 0, 0, 0], ["Ta", "2b", 0.5, 0, 0.3232], ["Ni", "2a", 0, 0, 0.7371], ["As", "2b", 0.5, 0, 0.5967]], "relaxed_in": "r²SCAN", "starting_structure": "a calculated one from the Alexandria database"}, "ground_state": {"method": "r²SCAN", "program": "dft", "energy_above_hull_meV_per_atom": 60, "magnetic_order": "none"}, "notes_on_the_results": {"notes": ["The plasma frequency is 3.80 eV along c, 3.76 along a and 3.47 along b, with a root mean square of 3.68. On their own k-mesh, these sums have 0.43 states per eV and atom at the Fermi level.", "The resistivity times λ is 15.6 × 10⁻¹⁶ Ω m² along a, 16.1 along c and 16.9 along b, with a harmonic mean of 16.2.", "The remaining notes are on the crystal's structure and ground state.", "Another structure of this formula, one from Alexandria in space group P2_1/m, lies 31 meV per atom below the crystal."]}, "run_times": {"this_property": ["r²SCAN single point with band energies, 3 runs (4 atoms, 672 k-points): from 17 s (bands at 320 k-points) to 28 s (bands at 552 k-points) on 4 vCPUs (Intel Xeon), summing to 67 s.", "BoltzTraP2, band interpolation and Boltzmann transport, 2 runs (4 atoms, 4 bands): 4 s (216 irreducible k-points) and 5 s (552 irreducible k-points) on 4 vCPUs (AMD EPYC).", "Together these used 5.1 vCPU-minutes."]}}